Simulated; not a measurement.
{"formula": "Ni2ZnAl", "space_group": "Fm-3m", "property": "optical response and colour of a metal", "method": {"name": "r²SCAN", "program": "dft", "known_error": "In our tests on 21 metals, its reflectance near 633 nm missed the measured one by 4 percentage points in the median, but by 19 to 28 in copper, TiN and AuAl₂, and in an earlier test by 38 in VN."}, "notes": ["The spectrum is that of independent particles, without local fields or spin–orbit coupling. The free electrons' damping isn't calculated, but taken as 0.1 eV. The transitions between bands are smeared by 0.1 eV, and their lifetimes, which would smooth peaks and dips, are left out.", "A reflectance is a flat surface's at normal incidence, and the colour is that of its mirror reflection in daylight. They and ε are means over polarisations. The film is free-standing and has that mean ε, and the sunlight is AM1.5G. The sphere is far smaller than the wavelength, and a value for a range is a mean over photon energy. The dip is the lowest clear local minimum from 390 to 750 nm, and its place is only rough.", "The lowest plasmon is taken as the first energy at which ε₁ rises through zero with an ε₂ under 2, or under 5 if that zero is sharp. The strongest peak of energy loss can lie far higher. Over 8 eV ε₁ often grazes zero, so the plasmon can be many eV wide, and another zero could have counted. Its energy hasn't been tested against measurement."], "caution": "The crystal's structure or ground state is in some doubt; see the notes after the results.", "values": {"unscreened_plasma_energy_of_free_electrons_eV": 7.19, "lowest_plasmon_eV": 16.28, "interband_onset_eV": null, "reflectance_percent": {"450 nm": 36, "550 nm": 50, "633 nm": 57, "650 nm": 58}, "permittivity_at_633_nm": {"ε1": -5.6, "ε2": 10}, "dip_in_reflectance": {"wavelength_nm": 400, "reflectance_percent": 24}, "interband_ε2": {"0.5 eV": 7.0, "0.75 eV": 4.3, "1 eV": 6.1, "1.25 eV": 8.3, "1.5 eV": 9.9, "2 eV": 9.1, "3 eV": 4.9, "5 eV": 7.3}, "plasmonic_quality_−ε1/ε2_at_633_nm": 0.56, "colour_CIELAB": {"L*": 76, "a*": -1, "b*": 16, "C*": 16}, "sunlight_absorbed_by_an_opaque_piece_percent": 36, "daylight_through_a_10_nm_film_percent": 43, "absorption_of_a_small_sphere_in_water_um2_per_um3": {"400 to 700 nm": 29, "700 to 1350 nm": 6.8}, "mean_interband_ε2_from_800_to_2500_nm": 6.8}, "structure": {"cell": {"a": 5.712}, "sites": [["Ni", "8c", 0.25, 0.25, 0.25], ["Zn", "4a", 0, 0, 0], ["Al", "4b", 0.5, 0.5, 0.5]], "relaxed_in": "r²SCAN", "starting_structure": "a calculated one from the Alexandria database"}, "ground_state": {"method": "r²SCAN", "program": "dft", "energy_above_hull_meV_per_atom": 7, "magnetic_order": "none"}, "notes_on_the_results": {"notes": ["The mean ε₁ first rises through zero at 2.81 eV, but with an ε₂ of 5.8 that is too damped to count as a plasmon. The lowest zero that is sharp, or has little loss, is the plasmon at 16.28 eV.", "Up to 8 eV, the mean ε₂ of the transitions between bands has local peaks of 11 at 1.7 eV, 21 at 4.2 eV and 8.3 at 6.2 eV. It is already over 1 at 0.3 eV, the lowest energy that is looked at, so no onset is given. A clear window, in which it stays under 1 just above the plasmon, is looked for only where the plasmon lies under 5 eV.", "Between 0.5 and 5 eV, a small sphere of it in water absorbs with its most prominent peak at 2.72 eV, where its cross-section for each volume is 39 μm² per μm³ and ε is −0.71 + 6.2i. By 5 eV that cross-section has risen further, to 70. The sphere's plasmon needs ε₁ near −3.5 and a small ε₂.", "The remaining notes are on the crystal's structure and ground state.", "Another structure of this formula, one from Alexandria in space group P4/mmm, lies 7 meV per atom below the crystal."]}, "run_times": {"this_property": ["r²SCAN single point with independent-particle optics (4 atoms, 11×11×11 k-mesh, 53 bands, k·p interpolation between the k-points): 34 s on 4 vCPUs (Intel Xeon)."]}}